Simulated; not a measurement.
{"formula": "Pb3(PO4)2", "space_group": "C2/c", "property": "band gap under pressure", "method": {"name": "r²SCAN, from cells of slightly less and more volume with the shape and atoms relaxed, at 0 K", "program": "dft", "known_error": "In our tests of r²SCAN on nine mostly stiff crystals without moments, the gap's dE/d ln V was on average 1.0 eV from the measured one and its dE/dP 7 meV per GPa, though a soft crystal's error per GPa can be many times that."}, "notes": ["The slopes leave out spin–orbit coupling, which can change them.", "The remaining notes are on the crystal's structure and ground state.", "The gap in r²SCAN is typically 20 to 30% too narrow, by our tests.", "With spin–orbit coupling a gap in r²SCAN is usually too narrow, so it needn't be nearer the real one than the gap without."], "structure": {"cell": {"a": 11.008, "b": 8.802, "c": 8.897, "beta": 113.11}, "sites": [["Pb", "4e", 0, 0.0869, 0.25], ["Pb", "8f", 0.1474, 0.4538, 0.9389], ["P", "8f", 0.2133, 0.2017, 0.6994], ["O", "8f", 0.134, 0.3022, 0.2374], ["O", "8f", 0.1589, 0.0817, 0.5612], ["O", "8f", 0.1579, 0.3609, 0.6429], ["O", "8f", 0.1734, 0.157, 0.8429]], "relaxed_in": "r²SCAN", "starting_structure": "a measured one from the Crystallography Open Database"}, "values": {"gap_slope_with_pressure_meV_per_GPa": 37.6, "gap_slope_with_log_volume_eV": -1.46, "least_direct_gap_slope_with_log_volume_eV": -1.46, "hydrostatic_bulk_modulus_GPa": 38.8}, "measured": ["Measured on Pb3(PO4)2 (trigonal high-pressure phase, R-3m): bulk modulus 43.93 GPa (298 K, fit to data at 1.8-6 GPa, extrapolated to zero pressure, compression)."], "ground_state": {"method": "r²SCAN", "program": "dft", "energy_above_hull_meV_per_atom": 0, "band_gap_eV": 3.86, "band_gap_with_spin_orbit_eV": 3.57, "magnetic_order": "none"}, "notes_on_the_results": {"notes": ["With 2% less and more volume (steps of 0.02 in ln V), and the shape and atoms relaxed, the pressure changes by +0.83 and −0.72 GPa, which is a bulk modulus of 38.8 GPa. Each 1% of volume changes a by 0.70%, b by 0.06% and c by 0.42%, and the angles too.", "The r²SCAN gap changes by +33 meV when squeezed and by −25 meV when stretched, so dE/d ln V is −1.46 eV and dE/dP is 37.6 meV per GPa.", "The gap stays direct, so the least direct gap has nearly the same slope."]}, "run_times": {"this_property": ["r²SCAN relaxation in a fixed cell, 7 runs (26 atoms, 147 k-points): from 18 s (1 step) to 95 s (6 steps) on 16 vCPUs, summing to 5.0 min.", "r²SCAN single point with band energies, 3 runs (26 atoms, 30 k-points): from 8 s to 11 s (both of those: bands at 36 k-points) on 16 vCPUs (AMD EPYC), summing to 29 s.", "Together these used 88 vCPU-minutes."]}}